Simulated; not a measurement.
{"formula": "CuFe2O2(PO4)2", "space_group": "P2_1/c", "property": "Bader charges", "method": {"name": "r²SCAN+U (U = 2.5 eV on Fe), with Bader's analysis of the density", "program": "our DFT code", "known_error": "In our tests on over 100 crystals, our DFT code's and VASP's mean charges of an element differed by 0.01 e in the median, and by about 0.3 e at most, in perchlorates, where our DFT code's match a calculation with all the electrons."}, "notes": ["Sites are numbered by element in the order of the structure's list, and are given only where an element's atoms differ by 0.05 e or more.", "A Bader charge is not an oxidation state: in a salt it's usually smaller, and in an alloy it also counts how the atoms share the space.", "Our own script averages the atoms' charges, and gives any maximum of the density on a bond between two like atoms of a non-metal or metalloid to those atoms.", "Electrons between the atoms, as in an electride, count as an atom's unless the density has a maximum there.", "The remaining notes are on the crystal's structure and ground state.", "r²SCAN binds monovalent Cu in oxides too weakly against divalent Cu and the metal, by about 0.1 eV for each Cu atom in our test against measurement. So it makes Cu₂O unstable against CuO and Cu, though the real one is stable.", "r²SCAN+U can choose the wrong magnetic order, or give one to a crystal that really has none."], "caution": "The crystal's structure or ground state is in some doubt; see the notes after the results.", "values": {"mean_charges_e": {"Cu": 1.41, "Fe": 2.04, "P": 3.89, "O": -1.33}, "charges_of_unlike_sites_e": {"O1": -1.46, "O2": -1.35, "O3": -0.95, "O4": -1.42, "O5": -1.45}, "mean_basin_volumes_Å3": {"Cu": 9.1, "Fe": 7.4, "P": 2.8, "O": 14.0}}, "structure": {"cell": {"a": 6.836, "b": 8.026, "c": 6.972, "beta": 117.89}, "sites": [["Cu", "2a", 0, 0, 0], ["Fe", "4e", 0.2531, 0.2243, 0.4762], ["P", "4e", 0.2596, 0.5953, 0.2543], ["O", "4e", 0.073, 0.7143, 0.1187], ["O", "4e", 0.1547, 0.0341, 0.8503], ["O", "4e", 0.2181, 0.142, 0.2036], ["O", "4e", 0.334, 0.014, 0.6218], ["O", "4e", 0.4488, 0.6922, 0.4308]], "relaxed_in": "r²SCAN+U (U = 2.5 eV on Fe)", "starting_structure": "a calculated one from the Materials Project"}, "ground_state": {"method": "r²SCAN+U", "program": "our DFT code", "energy_above_hull_meV_per_atom": 109, "magnetic_order": "antiferromagnetic"}, "notes_on_the_results": {"notes": ["The remaining notes are on the crystal's structure and ground state.", "The ground state's Fermi level lies about 0.5 eV below a gap of about 0.4 eV, with 4 holes between them for every 60 atoms.", "The crystal comes out as a metal with its U, which suits insulators: a U favours moments, and an order of charges or orbitals that would open a gap can be missed."]}, "run_times": {"this_property": ["Our DFT code, r²SCAN+U single point with Bader charges (60 atoms, 126 k-points, spin-polarised): 4.7 min on 16 vCPUs (AMD EPYC)."]}}